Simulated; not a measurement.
{"formula": "Pd3Pb2Te2", "space_group": "Pmmn", "property": "electric field gradients and quadrupole couplings", "method": {"name": "r²SCAN", "program": "our DFT code", "known_error": "In our tests on 74 crystals, 83 quadrupole couplings of various elements lay typically 10% from the measured ones, and within 25% four times in five, though small ones can be far off."}, "notes": ["The gradients are for atoms at rest. Vzz is the tensor's principal value of largest size. A coupling is the size of eQVzz/h, for the isotope's tabulated quadrupole moment Q (Stone, IAEA, INDC(NDS)-0833, 2021). A site's number counts its element's sites in the structure's order.", "Spin–orbit coupling is left out, which can move the gradients at and beside Pb and Te. In our tests it moved some heavy elements' by next to nothing, and Bi's in Bi₂Se₃ by over half.", "We haven't compared a gradient at Pb1 and Pb2 with measurement, so the known error doesn't cover it."], "caution": "Some of these results are doubtful; see the notes after them.", "structure": {"origin_choice": 2, "cell": {"a": 5.99, "b": 8.66, "c": 6.608}, "sites": [["Pd", "2a", 0.25, 0.25, 0.1943], ["Pd", "4c", 0, 0, 0], ["Pb", "2a", 0.25, 0.25, 0.7539], ["Pb", "2b", 0.25, 0.75, 0.8055], ["Te", "4e", 0.25, 0.5385, 0.3213]], "relaxed_in": "r²SCAN", "starting_structure": "a measured one from the Crystallography Open Database"}, "values": {"sites": {"Pd1": {"Vzz_1e21_V_per_m2": -5.32, "asymmetry": 0.83, "Vzz_axis": "along b", "isotope": "105Pd", "quadrupole_coupling_size_MHz": 84.8, "highest_NQR_line_MHz": 23.1}, "Pd2": {"Vzz_1e21_V_per_m2": -6.6, "asymmetry": 0.56, "Vzz_axis": "at 22° to its shortest bond (to Te)", "isotope": "105Pd", "quadrupole_coupling_size_MHz": 105, "highest_NQR_line_MHz": 30.0}, "Pb1": {"Vzz_1e21_V_per_m2": 19.7, "asymmetry": 0.84}, "Pb2": {"Vzz_1e21_V_per_m2": 41.7, "asymmetry": 0.22}, "Te": {"Vzz_1e21_V_per_m2": 6.07, "asymmetry": 0.77}}}, "ground_state": {"method": "r²SCAN", "program": "our DFT code", "energy_above_hull_meV_per_atom": 3, "magnetic_order": "none"}, "notes_on_the_results": {"notes": ["By Löwdin's projections, Pd1's d orbitals hold 9.36 electrons, and dxy + dx²−y² − (dxz + dyz)/2 − dz² is +0.15, with z along the axis of Vzz; Pd2's d orbitals hold 9.37 electrons, and dxy + dx²−y² − (dxz + dyz)/2 − dz² is +0.11, with z along the axis of Vzz. These counts move charge from anions to cations, so they compare only between sites with like neighbours, and to about 0.03 electron. A positive imbalance makes Vzz more positive, but uneven p orbitals, which aren't counted, often outweigh it.", "The gradient at Pd1 and Pd2 is what is left of large parts that cancel. In our repeats of gradients over 0.3 × 10²¹ V/m² that passed our other checks, our DFT code's and VASP's sizes differed by over a quarter at 3 of 36 sites of Pd and 12 of 55 of Pt.", "At Pb1, Pb2 and Te, a coarser mesh of k-points may change the gradient by up to a quarter, or by 0.04 × 10²¹ V/m² where it is small.", "Where the asymmetry is near 1, Vzz's sign and axis say little.", "The remaining notes are on the crystal's structure and ground state.", "Its volume ends 6% larger than in the measured structure from which it began, which is beyond the usual error.", "Learned potentials relaxed some other structures of this formula and put them higher, and DFT didn't calculate them, so one may still be lower."]}, "run_times": {"this_property": ["Our DFT code, r²SCAN single point with electric field gradients, 2 runs (14 atoms): 17 s (280 k-points) and 22 s (560 k-points) on 16 vCPUs (AMD EPYC).", "Our DFT code, r²SCAN single point (14 atoms, 280 k-points): 24 s on 16 vCPUs (AMD EPYC).", "Together these used 17 vCPU-minutes."]}}